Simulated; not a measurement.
{"material": "Pd₂Ge on BP(110)", "family": "semiconductors under one contact", "design": {"semiconductor": "BP", "face": "(110)", "contact": "Pd2Ge"}, "name": "Pd₂Ge on BP(110)", "semiconductor": "BP", "semiconductor_face": "(110)", "contact": "Pd2Ge", "contact_structure": "Fe₂P type", "contact_space_group": "P-62m", "spin": "none, so any magnetic order is left out", "terminating_element": null, "segregated_element": null, "method": "Periodic cells of alternating semiconductor and contact, each with two interfaces and its own orientation of the contact, which takes the strain. The learned potential PET-MAD chose each cell's endings and arrangement. Our DFT code then relaxed all but the semiconductor's middle in r²SCAN (PAW, 480 eV). A barrier joins r²SCAN's Fermi level to the bulk's HSE06 band edges through the electrostatic potential in that middle, with spin–orbit coupling in the valence edge. It and the interface energy are means of the cell's two interfaces. The interface energy is against the bulk semiconductor and the strained contact, whose strain energy is the learned potential's, at the chemical potentials given, which are in the middle of any range that is left free, and against the pure element for any added atoms. That with no reservoir has each cell at the potentials that favour it least, of those that the two crystals allow. A relaxation has settled once its forces are under 0.12 eV/Å and the next step promises under 0.03 eV, or once they are under 0.35 eV/Å and two steps have gained under 0.03 eV.", "check_against_measurements": {"summary": "The calculated electron barriers were compared with 84 published values, for cleanly laid metals and a few silicides on 16 semiconductors, and their difference between two semiconductors under one contact was 0.42 eV off (root mean square), or 0.38 eV without two partly finished cases. Diamond, SiC, GaN and ZnO were then set aside, as their barriers had been 0.6 to 1.2 eV off in separate checks of changing the contact, and on the other eleven it was 0.30 eV off, against 0.58 eV for predicting none, with barriers that were 0.16 eV too low on average, and nearly 0.4 eV on ZnS, ZnTe and CdTe. The difference between two contacts on one III–V crystal was worse than predicting none, and so was that between two nitrides or other such compounds on Si or Ge. On Ge, counting a later comparison, six of the seven contacts that were calculated under 0.35 eV measure 0.49 to 0.60. The ordered alloys, InAs, GaSb, AlSb, AlP, BP, BAs, BeTe, CdSe, the polar faces of CdS, compound contacts on any of these but Si and Ge, hole barriers, interface energies and the effect of changing the face are unchecked.", "properties": {"electron barrier": {"bar": "missed, with an error in a change of 0.42 eV, against a bar of 0.40 and 1.50 for predicting no change, once two partly finished cases are counted", "least_change_taken_as_resolved": "0.45 eV"}}, "failed": {"a barrier's change between two contacts on one III–V crystal": "an error in a change of 0.22 eV, against a bar of 0.40 and 0.17 for predicting no change", "a barrier's change between two nitrides or other such compounds on Si or Ge": "an error in a change of 0.36 eV, against a bar of 0.40 and 0.26 for predicting no change"}}, "notes": ["every interface is clean and at 0 K; the search lets the outer 3 to 4 Å of each crystal mix, which for a reactive metal can take up most or all of the contact, as that may be only 11 Å thick", "the search is short and can miss the lowest arrangement, and the barriers have no image lowering or band bending", "the k-mesh is shifted to leave out the zone's centre, so states at a band's very edge aren't sampled; a negative barrier means that the Fermi level lies in the band, and its size is rough", "VASP supplied the band edges' small steps from the k-mesh to the true extrema, and the spin–orbit shift"], "electron_barrier_eV": 1.36, "hole_barrier_eV": 0.59, "hse06_band_gap_eV": 1.95, "interface_energy_J_per_m2": 1.92, "interface_energy_with_no_reservoir_J_per_m2": 2.04, "values_are": "means over the cells", "cells_without_a_result": 0, "barrier_standard_error_eV": 0.1, "barrier_standard_error_is": "from the 0.14 eV by which such a contact's cells usually scatter", "chemical_potentials_against_the_elements_eV": {"B": -0.48, "P": -0.48, "Pd": -0.4, "Ge": -0.8}, "cells": [{"contact_face": "(10-10)", "contact_strains_percent": [4.2, -0.7], "area_angstrom2": 72.6, "formula": "B69Ge23P70Pd50", "electron_barrier_eV": 1.35, "hole_barrier_eV": 0.59, "interface_energy_J_per_m2": 1.86, "k_mesh": [4, 4, 1], "largest_force_eV_per_angstrom": 0.099, "relaxation_settled": true, "thickest_mixed_layer_angstrom": 0.0, "contact_atoms": 73, "contact_atoms_over_3.6_angstrom_from_the_semiconductors": 54, "structure_from_the_learned_potential": {"lattice_angstrom": [[-6.409, 4.532, 0.0], [-3.205, -9.064, 0.0], [0.611, -5.719, 38.148]], "species": ["Pd", "Pd", "Pd", "Pd", "Pd", "Ge", "Ge", "Pd", "Ge", "Pd", "Ge", "Pd", "Pd", "Pd", "Pd", "Ge", "Pd", "Pd", "P", "P", "P", "B", "B", "P", "B", "P", "B", "B", "P", "P", "P", "B", "P", "B", "B", "B", "B", "P", "B", "B", "B", "P", "P", "P", "B", "P", "P", "B", "P", "P", "P", "B", "B", "P", "B", "B", "P", "B", "B", "P", "B", "P", "B", "P", "B", "P", "B", "P", "B", "P", "B", "P", "B", "P", "B", "P", "B", "P", "B", "P", "B", "P", "B", "P", "B", "P", "B", "P", "B", "P", "B", "P", "B", "P", "B", "P", "B", "P", "B", "P", "B", "P", "B", "P", "B", "P", "B", "P", "B", "P", "B", "P", "B", "P", "B", "P", "B", "P", "B", "P", "B", "P", "B", "P", "B", "P", "B", "P", "B", "P", "B", "P", "B", "P", "B", "P", "B", "P", "B", "B", "B", "P", "P", "B", "P", "B", "P", "P", "B", "P", "B", "P", "P", "P", "B", "B", "P", "Pd", "Pd", "Ge", "Pd", "Ge", "Pd", "Pd", "Pd", "Pd", "Ge", "Pd", "Pd", "Pd", "Ge", "Ge", "Ge", "Pd", "Pd", "Pd", "Pd", "Pd", "Pd", "Ge", "Ge", "Ge", "Pd", "Pd", "Pd", "Pd", "Pd", "Pd", "Ge", "Ge", "Ge", "Pd", "Pd", "Pd", "Pd", "Pd", "Pd", "Ge", "Ge", "Ge", "Pd", "Pd", "Pd", "Pd", "Pd", "Pd", "Ge", "Ge", "Ge", "Pd", "Pd", "Pd"], "cartesian_positions_angstrom": [[-7.573, 0.813, -16.515], [-4.688, -7.993, -16.114], [-4.622, -0.267, -16.115], [-4.334, 2.501, -16.026], [-4.548, -4.863, -15.906], [-2.296, -1.346, -16.076], [-5.965, -2.456, -15.855], [-8.488, -1.921, -15.776], [-8.698, -4.424, -15.554], [-6.573, -0.503, -14.202], [-2.761, -4.618, -14.123], [-4.253, -2.544, -14.119], [-5.552, -6.508, -14.043], [-1.336, -2.563, -14.001], [-2.765, -0.102, -13.951], [-4.84, 1.282, -13.878], [-6.944, -3.686, -13.685], [-3.353, -8.256, -13.502], [-6.47, -5.553, -12.084], [-3.133, -5.736, -12.041], [-6.416, 3.485, -12.046], [-4.831, 2.366, -12.023], [-4.809, -6.693, -12.01], [-6.407, -1.221, -12.032], [-7.969, -2.364, -11.976], [-3.194, -1.136, -11.962], [-4.776, -2.228, -11.956], [-1.579, -2.154, -11.898], [-4.82, 1.166, -10.471], [-4.813, -7.897, -10.456], [-4.776, -3.437, -10.455], [-3.161, -4.548, -10.443], [-1.577, -3.415, -10.446], [-6.398, 0.0, -10.451], [-3.214, 0.061, -10.411], [-6.394, -4.521, -10.4], [-3.214, -9.036, -10.387], [-8.003, -3.426, -10.382], [-4.789, -2.272, -8.838], [-4.814, 2.274, -8.833], [-4.801, -6.791, -8.823], [-6.392, -1.132, -8.837], [-3.189, -5.666, -8.826], [-3.201, -1.117, -8.829], [-1.601, -2.267, -8.824], [-6.402, -5.668, -8.822], [-6.419, 3.405, -8.815], [-7.997, -2.264, -8.804], [-4.804, 1.138, -7.226], [-4.802, -7.928, -7.221], [-4.8, -3.398, -7.225], [-3.199, -4.53, -7.22], [-6.401, 0.001, -7.224], [-1.599, -3.399, -7.221], [-6.405, -4.531, -7.216], [-3.201, 0.003, -7.214], [-8.006, -3.398, -7.208], [-3.203, -9.062, -7.208], [-4.804, -2.267, -5.615], [-6.406, -5.663, -5.613], [-4.805, 2.267, -5.614], [-6.406, -1.131, -5.616], [-1.6, -2.267, -5.612], [-3.202, -5.663, -5.614], [-4.805, -6.797, -5.612], [-3.202, -1.132, -5.612], [-8.008, -2.264, -5.607], [-6.408, 3.4, -5.609], [-3.205, 0.0, -4.006], [-4.807, -3.399, -4.006], [-6.409, -4.532, -4.006], [-4.807, 1.133, -4.006], [0.0, 0.0, -4.006], [-1.602, -3.399, -4.006], [-3.205, -4.532, -4.006], [-1.602, 1.133, -4.006], [-6.409, 0.0, -4.006], [-8.012, -3.399, -4.006], [-4.807, -6.798, -2.403], [-3.205, -1.133, -2.403], [-4.807, -2.266, -2.403], [-6.409, -5.665, -2.403], [-8.012, -2.266, -2.403], [-6.409, 3.399, -2.403], [-1.602, -2.266, -2.403], [-3.205, -5.665, -2.403], [-4.807, 2.266, -2.403], [-6.409, -1.133, -2.403], [-3.205, -4.532, -0.801], [-1.602, 1.133, -0.801], [-3.205, 0.0, -0.801], [-4.807, -3.399, -0.801], [-6.409, 0.0, -0.801], [-8.012, -3.399, -0.801], [0.0, 0.0, -0.801], [-1.602, -3.399, -0.801], [-6.409, -4.532, -0.801], [-4.807, 1.133, -0.801], [-1.602, -2.266, 0.801], [-3.205, -5.665, 0.801], [-4.807, -6.798, 0.801], [-3.205, -1.133, 0.801], [-4.807, 2.266, 0.801], [-6.409, -1.133, 0.801], [-8.012, -2.266, 0.801], [-6.409, 3.399, 0.801], [-4.807, -2.266, 0.801], [-6.409, -5.665, 0.801], [0.0, 0.0, 2.403], [-1.602, -3.399, 2.403], [-3.205, -4.532, 2.403], [-1.602, 1.133, 2.403], [-6.409, -4.532, 2.403], [-4.807, 1.133, 2.403], [-6.409, 0.0, 2.403], [-8.012, -3.399, 2.403], [-3.205, 0.0, 2.403], [-4.807, -3.399, 2.403], [-8.012, -2.266, 4.006], [-6.409, 3.399, 4.006], [-1.602, -2.266, 4.006], [-3.205, -5.665, 4.006], [-4.807, -2.266, 4.006], [-6.409, -5.665, 4.006], [-4.807, 2.266, 4.006], [-6.409, -1.133, 4.006], [-4.807, -6.798, 4.006], [-3.205, -1.133, 4.006], [-6.412, -0.004, 5.607], [-8.019, -3.402, 5.616], [0.0, -0.005, 5.606], [-1.6, -3.4, 5.608], [-3.205, 0.006, 5.622], [-4.817, -3.412, 5.595], [-6.416, -4.541, 5.625], [-4.805, 1.134, 5.62], [-3.198, -4.523, 5.607], [-1.598, 1.134, 5.615], [-4.824, -2.266, 7.158], [-4.796, -6.758, 7.178], [-1.615, -2.252, 7.188], [-3.226, -1.16, 7.206], [-6.432, -1.161, 7.206], [-4.789, 2.279, 7.225], [-6.416, 3.39, 7.217], [-8.03, -2.279, 7.227], [-3.195, -5.638, 7.24], [-6.397, -5.665, 7.269], [-6.461, 0.075, 8.676], [-4.851, -3.376, 8.773], [-6.408, 4.513, 8.785], [-4.888, 1.143, 8.826], [-7.995, -3.499, 8.809], [-4.574, -7.74, 8.832], [-3.257, -4.454, 8.809], [-6.387, -4.512, 8.851], [-1.602, -3.347, 8.854], [-3.089, -0.229, 9.339], [-0.636, -1.438, 10.466], [-4.767, -1.688, 10.494], [-4.09, -6.063, 10.531], [-8.137, -2.218, 10.77], [-6.732, -0.197, 10.816], [-4.416, 1.491, 11.041], [-6.69, -4.96, 11.04], [-2.963, -3.595, 11.002], [-1.842, 0.768, 11.257], [-3.067, -1.096, 12.296], [-9.25, -3.856, 12.319], [-6.193, -2.503, 12.342], [-4.744, -4.52, 12.616], [-1.317, -3.023, 12.731], [-5.155, 2.978, 12.782], [-2.349, -5.641, 13.02], [-5.778, -7.002, 13.177], [-5.589, 0.109, 13.354], [-0.901, -1.033, 14.299], [-4.204, -2.544, 14.39], [-7.108, -4.316, 14.215], [-3.274, -7.515, 14.633], [-3.4, -0.055, 14.603], [-6.771, -1.677, 14.695], [-4.455, -5.345, 14.986], [-4.684, 2.118, 15.055], [-7.864, 0.65, 15.042], [-2.118, 1.361, 16.381], [-5.391, -0.227, 16.512], [-8.532, -1.656, 16.649], [-6.58, -5.397, 16.483], [-6.666, 2.249, 16.522], [-3.408, -3.787, 16.581], [-8.977, -4.464, 16.504], [-2.67, -1.419, 16.534], [-5.896, -3.045, 16.585], [-4.612, -5.45, 18.004], [-4.63, 2.177, 18.01], [-7.76, 0.684, 18.096], [-3.517, -7.664, 18.391], [-3.402, 0.012, 18.417], [-6.573, -1.565, 18.422], [-7.274, -4.168, 18.846], [-0.913, -1.109, 18.733], [-3.974, -2.68, 18.786], [-5.806, -7.13, 20.025], [-5.518, 0.268, 19.859], [-2.299, -5.893, 19.78], [-4.933, -4.574, 20.246], [-5.361, 2.824, 20.315], [-1.794, -3.031, 20.404], [-6.032, -2.363, 20.736], [-9.64, -3.89, 20.74], [-3.059, -0.834, 20.778]]}, "structure_relaxed_in_r2scan": {"lattice_angstrom": [[-6.409, 4.532, 0.0], [-3.205, -9.064, 0.0], [0.612, -5.707, 38.145]], "species": ["Pd", "Pd", "Pd", "Pd", "Pd", "Ge", "Ge", "Pd", "Ge", "Pd", "Ge", "Pd", "Pd", "Pd", "Pd", "Ge", "Pd", "Pd", "P", "P", "P", "B", "B", "P", "B", "P", "B", "B", "P", "P", "P", "B", "P", "B", "B", "B", "B", "P", "B", "B", "B", "P", "P", "P", "B", "P", "P", "B", "P", "P", "P", "B", "B", "P", "B", "B", "P", "B", "B", "P", "B", "P", "B", "P", "B", "P", "B", "P", "B", "P", "B", "P", "B", "P", "B", "P", "B", "P", "B", "P", "B", "P", "B", "P", "B", "P", "B", "P", "B", "P", "B", "P", "B", "P", "B", "P", "B", "P", "B", "P", "B", "P", "B", "P", "B", "P", "B", "P", "B", "P", "B", "P", "B", "P", "B", "P", "B", "P", "B", "P", "B", "P", "B", "P", "B", "P", "B", "P", "B", "P", "B", "P", "B", "P", "B", "P", "B", "P", "B", "B", "B", "P", "P", "B", "P", "B", "P", "P", "B", "P", "B", "P", "P", "P", "B", "B", "P", "Pd", "Pd", "Ge", "Pd", "Ge", "Pd", "Pd", "Pd", "Pd", "Ge", "Pd", "Pd", "Pd", "Ge", "Ge", "Ge", "Pd", "Pd", "Pd", "Pd", "Pd", "Pd", "Ge", "Ge", "Ge", "Pd", "Pd", "Pd", "Pd", "Pd", "Pd", "Ge", "Ge", "Ge", "Pd", "Pd", "Pd", "Pd", "Pd", "Pd", "Ge", "Ge", "Ge", "Pd", "Pd", "Pd", "Pd", "Pd", "Pd", "Ge", "Ge", "Ge", "Pd", "Pd", "Pd"], "cartesian_positions_angstrom": [[-7.642, 0.826, -16.478], [-4.694, -7.936, -16.08], [-4.653, -0.234, -16.05], [-4.362, 2.525, -16.02], [-4.478, -4.859, -15.924], [-2.341, -1.289, -16.045], [-5.958, -2.472, -15.815], [-8.474, -1.866, -15.751], [-8.677, -4.334, -15.659], [-6.597, -0.494, -14.164], [-2.746, -4.577, -14.064], [-4.16, -2.516, -14.138], [-5.557, -6.411, -14.046], [-1.236, -2.506, -13.977], [-2.746, -0.044, -13.911], [-4.848, 1.26, -13.848], [-6.868, -3.667, -13.703], [-3.244, -8.222, -13.516], [-6.482, -5.555, -12.073], [-3.13, -5.766, -12.04], [-6.425, 3.507, -12.036], [-4.85, 2.366, -12.008], [-4.835, -6.694, -12.004], [-6.41, -1.254, -12.011], [-7.976, -2.406, -11.99], [-3.214, -1.153, -11.964], [-4.785, -2.249, -11.95], [-1.589, -2.147, -11.884], [-4.835, 1.16, -10.462], [-4.824, -7.897, -10.451], [-4.786, -3.453, -10.451], [-3.177, -4.57, -10.428], [-1.586, -3.434, -10.45], [-6.409, -0.016, -10.448], [-3.228, 0.066, -10.416], [-6.406, -4.531, -10.393], [-3.224, -9.03, -10.376], [-8.005, -3.43, -10.37], [-4.799, -2.277, -8.841], [-4.819, 2.267, -8.827], [-4.808, -6.794, -8.821], [-6.402, -1.142, -8.832], [-3.196, -5.673, -8.813], [-3.212, -1.127, -8.838], [-1.611, -2.268, -8.828], [-6.407, -5.676, -8.815], [-6.422, 3.395, -8.816], [-8.008, -2.267, -8.8], [-4.807, 1.13, -7.222], [-4.805, -7.934, -7.221], [-4.808, -3.401, -7.223], [-3.207, -4.532, -7.214], [-6.406, -0.004, -7.221], [-1.604, -3.404, -7.222], [-6.413, -4.534, -7.214], [-3.204, -0.002, -7.219], [-8.013, -3.402, -7.204], [-3.209, -9.07, -7.209], [-4.806, -2.267, -5.614], [-6.408, -5.664, -5.611], [-4.806, 2.264, -5.613], [-6.408, -1.135, -5.612], [-1.602, -2.267, -5.613], [-3.206, -5.667, -5.611], [-4.809, -6.801, -5.613], [-3.205, -1.133, -5.613], [-8.012, -2.267, -5.606], [-6.409, 3.396, -5.608], [-3.205, 0.0, -4.006], [-4.807, -3.399, -4.006], [-6.409, -4.532, -4.006], [-4.807, 1.133, -4.006], [0.0, 0.0, -4.006], [-1.602, -3.399, -4.006], [-3.205, -4.532, -4.006], [-1.602, 1.133, -4.006], [-6.409, 0.0, -4.006], [-8.012, -3.399, -4.006], [-4.807, -6.798, -2.403], [-3.205, -1.133, -2.403], [-4.807, -2.266, -2.403], [-6.409, -5.665, -2.403], [-8.012, -2.266, -2.403], [-6.409, 3.399, -2.403], [-1.602, -2.266, -2.403], [-3.205, -5.665, -2.403], [-4.807, 2.266, -2.403], [-6.409, -1.133, -2.403], [-3.205, -4.532, -0.801], [-1.602, 1.133, -0.801], [-3.205, 0.0, -0.801], [-4.807, -3.399, -0.801], [-6.409, 0.0, -0.801], [-8.012, -3.399, -0.801], [0.0, 0.0, -0.801], [-1.602, -3.399, -0.801], [-6.409, -4.532, -0.801], [-4.807, 1.133, -0.801], [-1.602, -2.266, 0.801], [-3.205, -5.665, 0.801], [-4.807, -6.798, 0.801], [-3.205, -1.133, 0.801], [-4.807, 2.266, 0.801], [-6.409, -1.133, 0.801], [-8.012, -2.266, 0.801], [-6.409, 3.399, 0.801], [-4.807, -2.266, 0.801], [-6.409, -5.665, 0.801], [0.0, 0.0, 2.403], [-1.602, -3.399, 2.403], [-3.205, -4.532, 2.403], [-1.602, 1.133, 2.403], [-6.409, -4.532, 2.403], [-4.807, 1.133, 2.403], [-6.409, 0.0, 2.403], [-8.012, -3.399, 2.403], [-3.205, 0.0, 2.403], [-4.807, -3.399, 2.403], [-8.012, -2.266, 4.006], [-6.409, 3.399, 4.006], [-1.602, -2.266, 4.006], [-3.205, -5.665, 4.006], [-4.807, -2.266, 4.006], [-6.409, -5.665, 4.006], [-4.807, 2.266, 4.006], [-6.409, -1.133, 4.006], [-4.807, -6.798, 4.006], [-3.205, -1.133, 4.006], [-6.414, -0.005, 5.606], [-8.015, -3.406, 5.611], [0.004, -0.004, 5.6], [-1.596, -3.406, 5.605], [-3.208, 0.003, 5.619], [-4.807, -3.417, 5.593], [-6.411, -4.538, 5.623], [-4.806, 1.13, 5.618], [-3.194, -4.531, 5.612], [-1.597, 1.13, 5.607], [-4.809, -2.269, 7.148], [-4.791, -6.769, 7.172], [-1.608, -2.245, 7.181], [-3.22, -1.152, 7.195], [-6.418, -1.171, 7.202], [-4.795, 2.279, 7.219], [-6.419, 3.398, 7.207], [-8.019, -2.291, 7.221], [-3.19, -5.649, 7.246], [-6.391, -5.673, 7.264], [-6.446, 0.061, 8.66], [-4.828, -3.376, 8.756], [-6.396, 4.513, 8.787], [-4.918, 1.168, 8.814], [-7.974, -3.521, 8.815], [-4.547, -7.739, 8.82], [-3.242, -4.476, 8.819], [-6.354, -4.536, 8.859], [-1.582, -3.36, 8.83], [-3.104, -0.188, 9.321], [-0.61, -1.444, 10.473], [-4.795, -1.648, 10.473], [-4.078, -6.032, 10.539], [-8.133, -2.266, 10.777], [-6.794, -0.201, 10.802], [-4.436, 1.548, 11.02], [-6.711, -4.901, 11.06], [-2.955, -3.503, 10.955], [-1.855, 0.785, 11.225], [-3.083, -1.041, 12.312], [-9.296, -3.834, 12.356], [-6.178, -2.467, 12.353], [-4.735, -4.509, 12.596], [-1.346, -3.002, 12.746], [-5.171, 3.008, 12.76], [-2.33, -5.598, 13.002], [-5.788, -7.037, 13.159], [-5.613, 0.148, 13.341], [-0.908, -1.028, 14.305], [-4.219, -2.539, 14.402], [-7.123, -4.256, 14.211], [-3.296, -7.499, 14.646], [-3.416, -0.05, 14.622], [-6.76, -1.635, 14.71], [-4.479, -5.344, 14.956], [-4.68, 2.156, 15.035], [-7.893, 0.68, 15.042], [-2.126, 1.365, 16.404], [-5.398, -0.198, 16.532], [-8.555, -1.618, 16.647], [-6.566, -5.388, 16.474], [-6.663, 2.258, 16.524], [-3.446, -3.787, 16.609], [-8.966, -4.448, 16.493], [-2.673, -1.43, 16.549], [-5.94, -3.012, 16.612], [-4.638, -5.454, 18.048], [-4.614, 2.16, 18.004], [-7.768, 0.713, 18.113], [-3.457, -7.626, 18.38], [-3.403, -0.003, 18.412], [-6.595, -1.533, 18.447], [-7.295, -4.221, 18.864], [-0.864, -1.074, 18.722], [-4.007, -2.674, 18.816], [-5.834, -7.138, 20.068], [-5.478, 0.26, 19.904], [-2.314, -5.827, 19.821], [-4.97, -4.57, 20.283], [-5.349, 2.831, 20.296], [-1.806, -3.035, 20.4], [-6.096, -2.367, 20.769], [-9.651, -3.833, 20.731], [-2.98, -0.837, 20.747]]}}, {"contact_face": "(10-10)", "contact_strains_percent": [4.2, -0.7], "area_angstrom2": 72.6, "formula": "B65Ge21P65Pd42", "electron_barrier_eV": 1.36, "hole_barrier_eV": 0.58, "interface_energy_J_per_m2": 1.99, "k_mesh": [4, 4, 1], "largest_force_eV_per_angstrom": 0.049, "relaxation_settled": true, "thickest_mixed_layer_angstrom": 0.0, "contact_atoms": 63, "contact_atoms_over_3.6_angstrom_from_the_semiconductors": 43, "structure_from_the_learned_potential": {"lattice_angstrom": [[-6.409, 4.532, 0.0], [-3.205, -9.064, 0.0], [3.204, -1.523, 34.629]], "species": ["Pd", "Pd", "Pd", "Ge", "Ge", "Ge", "Pd", "Pd", "Pd", "Pd", "Ge", "Pd", "Pd", "Pd", "Ge", "Pd", "Ge", "Pd", "P", "P", "B", "P", "B", "P", "B", "B", "P", "B", "B", "P", "P", "B", "P", "B", "B", "P", "P", "B", "P", "P", "B", "B", "B", "P", "P", "B", "B", "P", "B", "P", "B", "P", "B", "P", "B", "P", "B", "P", "B", "P", "B", "P", "B", "P", "B", "P", "B", "P", "B", "P", "B", "P", "B", "P", "B", "P", "B", "P", "B", "P", "B", "P", "B", "P", "B", "P", "B", "P", "B", "P", "B", "P", "B", "P", "B", "P", "B", "P", "B", "P", "B", "P", "B", "P", "B", "P", "B", "P", "B", "P", "B", "P", "B", "P", "B", "P", "B", "P", "B", "P", "B", "P", "B", "P", "B", "P", "B", "P", "B", "P", "B", "B", "P", "P", "B", "P", "P", "B", "P", "B", "P", "B", "B", "B", "P", "B", "P", "P", "Pd", "Ge", "Pd", "Ge", "Pd", "Pd", "Pd", "Ge", "Pd", "Pd", "Pd", "Pd", "Ge", "Ge", "Ge", "Pd", "Pd", "Pd", "Pd", "Pd", "Pd", "Ge", "Ge", "Ge", "Pd", "Pd", "Pd", "Pd", "Pd", "Pd", "Pd", "Pd", "Pd", "Ge", "Ge", "Ge", "Pd", "Pd", "Pd", "Ge", "Ge", "Ge", "Pd", "Pd", "Pd"], "cartesian_positions_angstrom": [[-5.668, -7.071, -14.907], [-5.643, 0.344, -14.831], [-2.397, -5.939, -14.659], [-6.031, -2.282, -14.33], [-3.262, -8.547, -14.365], [-2.876, -0.821, -14.286], [-2.012, -3.187, -13.902], [-4.978, 3.05, -13.922], [-4.889, -4.48, -13.905], [-7.751, -3.441, -12.907], [-6.211, 1.434, -12.626], [-4.283, -2.021, -12.491], [-4.25, -7.124, -12.532], [-3.686, 0.799, -12.527], [-2.947, -5.025, -12.352], [-6.877, -0.882, -12.371], [-6.312, -5.682, -12.265], [-1.329, -1.346, -11.812], [-8.018, -3.536, -10.523], [-4.812, -3.33, -10.502], [-6.366, -4.554, -10.427], [-1.555, 1.102, -10.405], [-3.177, -4.357, -10.376], [-4.814, 1.068, -10.365], [-6.469, 0.073, -10.358], [-3.174, 0.045, -10.352], [-1.575, -3.245, -10.301], [-0.045, -0.048, -10.302], [-8.021, -2.292, -8.91], [-3.176, -5.64, -8.888], [-6.436, -1.155, -8.868], [-4.821, -2.256, -8.847], [-6.378, -5.662, -8.841], [-4.777, -6.762, -8.82], [-4.782, 2.291, -8.817], [-3.209, -1.141, -8.822], [-6.398, 3.385, -8.752], [-1.599, -2.221, -8.693], [-8.005, -3.39, -7.248], [-4.804, -3.394, -7.238], [-3.199, -4.539, -7.231], [-6.416, -0.013, -7.23], [-6.402, -4.529, -7.23], [-4.791, -7.919, -7.222], [-4.806, 1.13, -7.222], [-3.203, 0.014, -7.218], [-9.595, -4.52, -7.184], [-1.604, -3.406, -7.175], [-4.802, -2.27, -5.618], [-6.409, -5.661, -5.619], [-4.807, 2.267, -5.61], [-6.404, -1.135, -5.618], [-1.601, -2.263, -5.589], [-3.204, -5.666, -5.62], [-4.806, -6.795, -5.61], [-3.202, -1.13, -5.615], [-8.007, -2.264, -5.624], [-6.406, 3.401, -5.599], [-3.205, 0.0, -4.006], [-4.807, -3.399, -4.006], [-6.409, -4.532, -4.006], [-4.807, 1.133, -4.006], [0.0, 0.0, -4.006], [-1.602, -3.399, -4.006], [-3.205, -4.532, -4.006], [-1.602, 1.133, -4.006], [-6.409, 0.0, -4.006], [-8.012, -3.399, -4.006], [-4.807, -6.798, -2.403], [-3.205, -1.133, -2.403], [-4.807, -2.266, -2.403], [-6.409, -5.665, -2.403], [-8.012, -2.266, -2.403], [-6.409, 3.399, -2.403], [-1.602, -2.266, -2.403], [-3.205, -5.665, -2.403], [-4.807, 2.266, -2.403], [-6.409, -1.133, -2.403], [-3.205, -4.532, -0.801], [-1.602, 1.133, -0.801], [-3.205, 0.0, -0.801], [-4.807, -3.399, -0.801], [-6.409, 0.0, -0.801], [-8.012, -3.399, -0.801], [0.0, 0.0, -0.801], [-1.602, -3.399, -0.801], [-6.409, -4.532, -0.801], [-4.807, 1.133, -0.801], [-1.602, -2.266, 0.801], [-3.205, -5.665, 0.801], [-4.807, -6.798, 0.801], [-3.205, -1.133, 0.801], [-4.807, 2.266, 0.801], [-6.409, -1.133, 0.801], [-8.012, -2.266, 0.801], [-6.409, 3.399, 0.801], [-4.807, -2.266, 0.801], [-6.409, -5.665, 0.801], [0.0, 0.0, 2.403], [-1.602, -3.399, 2.403], [-3.205, -4.532, 2.403], [-1.602, 1.133, 2.403], [-6.409, -4.532, 2.403], [-4.807, 1.133, 2.403], [-6.409, 0.0, 2.403], [-8.012, -3.399, 2.403], [-3.205, 0.0, 2.403], [-4.807, -3.399, 2.403], [-8.012, -2.266, 4.006], [-6.409, 3.399, 4.006], [-1.602, -2.266, 4.006], [-3.205, -5.665, 4.006], [-4.807, -2.266, 4.006], [-6.409, -5.665, 4.006], [-4.807, 2.266, 4.006], [-6.409, -1.133, 4.006], [-4.807, -6.798, 4.006], [-3.205, -1.133, 4.006], [-6.41, -0.001, 5.617], [-8.016, -3.407, 5.618], [-0.013, -0.019, 5.624], [-1.604, -3.393, 5.635], [-3.206, -0.012, 5.622], [-4.8, -3.391, 5.617], [-6.416, -4.525, 5.614], [-4.812, 1.135, 5.626], [-3.194, -4.521, 5.584], [-1.61, 1.117, 5.578], [-4.814, -6.762, 7.093], [-3.206, -5.684, 7.15], [-4.791, -2.234, 7.215], [-7.999, -2.247, 7.212], [-6.425, -5.683, 7.216], [-6.393, -1.135, 7.227], [-4.833, 2.268, 7.24], [-6.448, 3.369, 7.262], [-3.189, -1.114, 7.278], [-1.626, -2.298, 7.298], [-4.795, -7.788, 8.7], [-3.265, -4.582, 8.695], [-8.034, -3.473, 8.76], [-6.39, -4.494, 8.744], [-3.278, -9.0, 8.754], [-3.192, 0.163, 8.771], [-4.774, -3.435, 8.796], [-6.384, -0.03, 8.814], [-4.826, 1.191, 8.895], [-1.624, -3.541, 8.913], [-4.564, -5.88, 10.202], [-6.323, -1.166, 10.643], [-0.477, -0.871, 10.77], [-2.964, -0.509, 10.746], [-6.901, -3.75, 10.912], [-4.264, -2.614, 10.93], [-4.302, 2.492, 10.889], [-3.017, -7.608, 11.025], [-1.359, -3.444, 11.29], [-4.914, 0.025, 12.294], [-8.16, -1.492, 12.329], [-2.018, 1.335, 12.298], [-6.092, -5.367, 12.677], [-6.046, 2.241, 12.724], [-3.256, -4.025, 12.771], [-2.398, -1.411, 13.054], [-8.837, -4.209, 13.203], [-5.673, -2.581, 13.309], [-4.034, 1.777, 14.287], [-3.977, -5.946, 14.27], [-7.228, 0.379, 14.145], [-4.47, -0.808, 14.637], [-1.502, 0.585, 14.61], [-7.793, -2.357, 14.666], [-3.461, -3.11, 15.043], [-6.665, 3.004, 15.016], [-6.602, -4.616, 14.988], [-2.681, -0.761, 16.584], [-9.086, -3.747, 16.487], [-5.888, -2.29, 16.471], [-5.428, 0.514, 16.495], [-5.409, -7.023, 16.52], [-2.186, -5.472, 16.506], [-1.422, -3.11, 16.5], [-4.639, 2.888, 16.5], [-4.621, -4.691, 16.547], [-3.462, -3.07, 18.016], [-6.596, 2.975, 18.035], [-6.67, -4.627, 17.991], [-4.718, -0.938, 18.415], [-1.363, 0.684, 18.368], [-7.678, -2.304, 18.372], [-7.225, 0.296, 18.728], [-3.992, 1.608, 18.759], [-4.001, -5.711, 18.865]]}, "structure_relaxed_in_r2scan": {"lattice_angstrom": [[-6.409, 4.532, 0.0], [-3.205, -9.064, 0.0], [3.276, -1.456, 34.595]], "species": ["Pd", "Pd", "Pd", "Ge", "Ge", "Ge", "Pd", "Pd", "Pd", "Pd", "Ge", "Pd", "Pd", "Pd", "Ge", "Pd", "Ge", "Pd", "P", "P", "B", "P", "B", "P", "B", "B", "P", "B", "B", "P", "P", "B", "P", "B", "B", "P", "P", "B", "P", "P", "B", "B", "B", "P", "P", "B", "B", "P", "B", "P", "B", "P", "B", "P", "B", "P", "B", "P", "B", "P", "B", "P", "B", "P", "B", "P", "B", "P", "B", "P", "B", "P", "B", "P", "B", "P", "B", "P", "B", "P", "B", "P", "B", "P", "B", "P", "B", "P", "B", "P", "B", "P", "B", "P", "B", "P", "B", "P", "B", "P", "B", "P", "B", "P", "B", "P", "B", "P", "B", "P", "B", "P", "B", "P", "B", "P", "B", "P", "B", "P", "B", "P", "B", "P", "B", "P", "B", "P", "B", "P", "B", "B", "P", "P", "B", "P", "P", "B", "P", "B", "P", "B", "B", "B", "P", "B", "P", "P", "Pd", "Ge", "Pd", "Ge", "Pd", "Pd", "Pd", "Ge", "Pd", "Pd", "Pd", "Pd", "Ge", "Ge", "Ge", "Pd", "Pd", "Pd", "Pd", "Pd", "Pd", "Ge", "Ge", "Ge", "Pd", "Pd", "Pd", "Pd", "Pd", "Pd", "Pd", "Pd", "Pd", "Ge", "Ge", "Ge", "Pd", "Pd", "Pd", "Ge", "Ge", "Ge", "Pd", "Pd", "Pd"], "cartesian_positions_angstrom": [[-5.829, -7.1, -14.896], [-5.782, 0.264, -14.768], [-2.577, -5.957, -14.672], [-6.086, -2.341, -14.284], [-3.352, -8.606, -14.372], [-2.984, -0.868, -14.25], [-2.067, -3.249, -13.93], [-5.19, 2.949, -13.837], [-4.991, -4.548, -13.857], [-7.846, -3.54, -12.924], [-6.324, 1.25, -12.535], [-4.285, -2.101, -12.492], [-4.317, -7.159, -12.543], [-3.743, 0.752, -12.489], [-2.995, -5.059, -12.357], [-6.926, -1.084, -12.228], [-6.431, -5.74, -12.246], [-1.333, -1.324, -11.898], [-7.99, -3.477, -10.523], [-4.801, -3.344, -10.495], [-6.368, -4.551, -10.415], [-1.557, 1.112, -10.389], [-3.156, -4.353, -10.384], [-4.78, 1.056, -10.323], [-6.46, 0.09, -10.361], [-3.157, 0.025, -10.322], [-1.566, -3.212, -10.313], [-0.016, 0.017, -10.286], [-8.008, -2.276, -8.883], [-3.16, -5.628, -8.878], [-6.424, -1.144, -8.855], [-4.817, -2.26, -8.839], [-6.376, -5.649, -8.82], [-4.769, -6.741, -8.816], [-4.771, 2.296, -8.806], [-3.2, -1.152, -8.806], [-6.381, 3.39, -8.768], [-1.586, -2.214, -8.698], [-8.0, -3.39, -7.24], [-4.802, -3.393, -7.232], [-3.192, -4.528, -7.225], [-6.407, -0.007, -7.225], [-6.399, -4.523, -7.212], [-4.785, -7.918, -7.227], [-4.797, 1.132, -7.218], [-3.199, 0.015, -7.22], [-9.591, -4.513, -7.191], [-1.591, -3.403, -7.177], [-4.799, -2.267, -5.615], [-6.406, -5.661, -5.613], [-4.805, 2.268, -5.61], [-6.4, -1.133, -5.616], [-1.597, -2.262, -5.592], [-3.199, -5.663, -5.62], [-4.802, -6.794, -5.611], [-3.198, -1.128, -5.613], [-8.004, -2.261, -5.62], [-6.403, 3.402, -5.601], [-3.205, 0.0, -4.006], [-4.807, -3.399, -4.006], [-6.409, -4.532, -4.006], [-4.807, 1.133, -4.006], [0.0, 0.0, -4.006], [-1.602, -3.399, -4.006], [-3.205, -4.532, -4.006], [-1.602, 1.133, -4.006], [-6.409, 0.0, -4.006], [-8.012, -3.399, -4.006], [-4.807, -6.798, -2.403], [-3.205, -1.133, -2.403], [-4.807, -2.266, -2.403], [-6.409, -5.665, -2.403], [-8.012, -2.266, -2.403], [-6.409, 3.399, -2.403], [-1.602, -2.266, -2.403], [-3.205, -5.665, -2.403], [-4.807, 2.266, -2.403], [-6.409, -1.133, -2.403], [-3.205, -4.532, -0.801], [-1.602, 1.133, -0.801], [-3.205, 0.0, -0.801], [-4.807, -3.399, -0.801], [-6.409, 0.0, -0.801], [-8.012, -3.399, -0.801], [0.0, 0.0, -0.801], [-1.602, -3.399, -0.801], [-6.409, -4.532, -0.801], [-4.807, 1.133, -0.801], [-1.602, -2.266, 0.801], [-3.205, -5.665, 0.801], [-4.807, -6.798, 0.801], [-3.205, -1.133, 0.801], [-4.807, 2.266, 0.801], [-6.409, -1.133, 0.801], [-8.012, -2.266, 0.801], [-6.409, 3.399, 0.801], [-4.807, -2.266, 0.801], [-6.409, -5.665, 0.801], [0.0, 0.0, 2.403], [-1.602, -3.399, 2.403], [-3.205, -4.532, 2.403], [-1.602, 1.133, 2.403], [-6.409, -4.532, 2.403], [-4.807, 1.133, 2.403], [-6.409, 0.0, 2.403], [-8.012, -3.399, 2.403], [-3.205, 0.0, 2.403], [-4.807, -3.399, 2.403], [-8.012, -2.266, 4.006], [-6.409, 3.399, 4.006], [-1.602, -2.266, 4.006], [-3.205, -5.665, 4.006], [-4.807, -2.266, 4.006], [-6.409, -5.665, 4.006], [-4.807, 2.266, 4.006], [-6.409, -1.133, 4.006], [-4.807, -6.798, 4.006], [-3.205, -1.133, 4.006], [-6.401, 0.007, 5.606], [-8.004, -3.403, 5.613], [-0.0, -0.012, 5.621], [-1.594, -3.391, 5.634], [-3.196, -0.003, 5.619], [-4.789, -3.388, 5.624], [-6.408, -4.522, 5.614], [-4.804, 1.136, 5.624], [-3.185, -4.513, 5.588], [-1.595, 1.122, 5.578], [-4.792, -6.748, 7.092], [-3.178, -5.677, 7.159], [-4.771, -2.213, 7.214], [-7.975, -2.237, 7.2], [-6.406, -5.685, 7.201], [-6.377, -1.118, 7.216], [-4.818, 2.271, 7.23], [-6.426, 3.383, 7.252], [-3.162, -1.101, 7.276], [-1.6, -2.282, 7.282], [-4.768, -7.744, 8.706], [-3.223, -4.528, 8.68], [-7.986, -3.473, 8.719], [-6.364, -4.511, 8.721], [-3.254, -8.975, 8.754], [-3.156, 0.18, 8.778], [-4.76, -3.426, 8.793], [-6.365, -0.019, 8.814], [-4.797, 1.194, 8.888], [-1.585, -3.49, 8.92], [-4.524, -5.852, 10.275], [-6.4, -1.193, 10.652], [-0.481, -1.034, 10.649], [-2.952, -0.495, 10.764], [-6.903, -3.763, 10.884], [-4.274, -2.606, 10.939], [-4.242, 2.444, 10.872], [-3.056, -7.763, 10.917], [-1.399, -3.506, 11.314], [-4.954, 0.01, 12.247], [-8.349, -1.541, 12.254], [-2.003, 1.314, 12.329], [-6.153, -5.391, 12.642], [-6.042, 2.222, 12.68], [-3.29, -4.012, 12.796], [-2.524, -1.382, 13.081], [-8.896, -4.246, 13.146], [-5.781, -2.524, 13.296], [-4.053, 1.727, 14.278], [-4.067, -5.919, 14.256], [-7.286, 0.289, 14.127], [-4.548, -0.824, 14.626], [-1.47, 0.57, 14.638], [-7.905, -2.39, 14.62], [-3.526, -3.11, 15.05], [-6.698, 2.938, 14.968], [-6.659, -4.633, 14.945], [-2.705, -0.792, 16.538], [-9.135, -3.789, 16.474], [-5.971, -2.298, 16.468], [-5.461, 0.502, 16.475], [-5.439, -7.045, 16.522], [-2.264, -5.509, 16.486], [-1.467, -3.15, 16.482], [-4.684, 2.872, 16.47], [-4.683, -4.699, 16.55], [-3.495, -3.109, 18.037], [-6.656, 2.943, 18.04], [-6.723, -4.626, 17.969], [-4.716, -0.961, 18.355], [-1.462, 0.65, 18.388], [-7.75, -2.316, 18.353], [-7.247, 0.23, 18.692], [-4.054, 1.635, 18.743], [-4.057, -5.769, 18.867]]}}], "notes_on_the_results": {"notes": ["the search could add or remove atoms at the chemical potentials given, as if from a reservoir, and the interface energy includes what that gained; had the two crystals been their only source, with pure elements left over, the same cells would give 2.04 J/m², or less if those elements reacted in turn"]}, "run_times": ["structure search with the learned potential PET-MAD, 2 runs (193 to 212 atoms): 1,150 to 1,582 s each on 16 vCPUs (AMD EPYC).", "r²SCAN relaxation in our DFT code, 2 runs (193 to 212 atoms): 199 to 372 s each on 16 vCPUs (AMD EPYC, Intel Xeon).", "r²SCAN single point in our DFT code (212 atoms): 1,265 s on 16 vCPUs (AMD EPYC).", "r²SCAN single point in our DFT code (193 atoms): 216 s on 16 vCPUs (AMD EPYC)."]}